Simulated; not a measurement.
{"material": "amorphous SiO₂/largely crystalline HfO₂ with an oxide layer of Gd", "family": "dipole layers between amorphous silica and largely crystalline hafnia", "design": {"dopant": "Gd", "codopant": null, "share": 50}, "added_cations_1e14_per_cm2": {"Gd": 7.26}, "method": "Learned potentials made this structure. NEP89 quenched the two films, and PET-MAD relaxed them, and then, with every mass set to 25 u, melted the middle of the stack at 5000 K, held it at 3200 K for 4.5 ps, cooled it to 1400 K in 9 ps and then to 100 K, and relaxed it. r²SCAN in VASP at 420 eV (PAW, Γ point, dipole correction) then relaxed it for up to 12 steps, towards 0.12 eV/Å. Atoms tagged 0 stayed where the potentials put them, and those tagged 2 moved as one body. A threshold shift is the vacuum step of a blank, which is the same stack with a layer of HfO₂, less this stack's. The learned potential is poor for open 4f shells, so it melted Y in place of Gd, and only the DFT relaxation tells the two apart. There Gd is trivalent, with its 4f electrons held in the core, so their levels are left out of the gap. Our DFT code has no PAW file of Eu, Gd or Yb with 4f in the core, so VASP calculated these cells. The undoped ones are our DFT code's.", "check_against_measurements": "This method missed its check: for six elements, differences between mean shifts were 0.32 V off, where 0.25 was allowed and predicting no change gives 0.44. That supports a large change's direction, and not its size. The other quantities are unchecked. Measured with Gd alone, in other stacks: about −0.35 V from a cap of unknown dose, though +0.11 V without the gate's silicon overlayer (Caraveo-Frescas et al., Applied Physics Letters, 2012).", "limits": "There is no silicon channel, gate metal or fixed charge, and the layer was put at the interface by hand. The potentials have no explicit long-range electrostatics. PET-MAD's energies favour large dipoles more than r²SCAN's do, so it probably exaggerates differences between layers. The slab's free faces can set its gap. The melt's height is fixed by an assumed volume for each oxide, which the added thickness mostly repeats.", "note": "This is one small glass. Its step scatters from glass to glass by 0.6 to 1.2 V, depending on the layer, so only the mean of many is a prediction. A state's shares are of its weight inside VASP's PAW spheres, and another division would give other shares.", "zero_of_the_shifts": "The blank only adds HfO₂ to HfO₂, which should shift nothing, yet its vacuum step lies 0.26 ± 0.05 V from that of the stack with no layer, for an unknown cause. So the zero of these shifts is unsure by about that much, and those from the blank were mostly more negative than the measured ones.", "threshold_shift_of_all_cells_V": {"mean": -0.396, "standard_error": 0.07, "cells": 127, "mean_from_the_stack_with_no_layer": -0.132}, "r2SCAN": {"vacuum_step_hafnia_less_silica_eV": -0.917, "slab_gap_eV": 3.811, "highest_filled_state_shares": {"O": 0.88, "Si": 0.0, "Hf": 0.02, "Gd": 0.1}, "lowest_empty_state_shares": {"O": 0.14, "Si": 0.0, "Hf": 0.86, "Gd": 0.0}, "threshold_shift_V": -0.434, "largest_force_left_eV_per_angstrom": 0.264, "dopants": {"Gd": {"effective_coordination_number": 4.97, "oxygen_bond_angstrom": 2.263, "share_of_its_oxygens_on_Si": 0.5, "share_of_its_oxygens_on_Hf": 0.56}}, "Si_O_Si_bridges": 40, "oxygens_on_one_Si": 16, "O_O_bonds": 0}, "structure_from_the_learned_potentials": {"cell_angstrom": [10.5, 10.5, 29.0], "elements": "O O O O Si O O Si O Si O Si O O O O O Si Si O O Si Si Si O Si O O O Si O O O Si Si O O O Si O Si O O Si O Si O O Si O O O O O Si O O O O O O Si O Si Si O O O Si O O Si O O Hf O O O O O Hf O Hf Hf O O O Hf Hf O Hf Hf O O Hf Hf O O O O O O O O O Hf O O Hf Hf O O O O O O O Hf O O O Hf Hf Hf O Hf Hf O O O Hf O O O Hf O O O Hf O Hf O Hf O O Gd Gd O O Gd O O O Gd O Gd Gd Gd O O O O O Gd", "tags": "11101010110011101010101001111111010100000111000000000001100111001111000111221212221211212222211111112212122121221211212111211122221221122111212211111111111111111111", "positions_angstrom": [[7.419, 3.888, 12.935], [7.255, 7.535, 10.0], [1.0, 8.956, 15.955], [5.884, 2.443, 5.622], [1.976, 10.206, 15.802], [0.564, 1.267, 5.537], [0.576, 2.821, 16.034], [8.22, 1.629, 8.422], [1.201, 6.92, 9.74], [4.154, 5.251, 10.529], [4.979, 0.571, 7.387], [3.121, 4.092, 7.804], [7.748, 9.723, 10.993], [0.569, 9.467, 9.781], [10.281, 5.196, 11.428], [8.508, 2.124, 5.382], [9.958, 0.09, 11.813], [9.2, 8.319, 5.999], [1.555, 8.397, 9.095], [8.0, 7.351, 5.393], [5.563, 0.803, 10.034], [5.835, 0.018, 8.64], [6.919, 8.394, 11.42], [1.862, 1.843, 8.899], [3.276, 1.653, 5.753], [4.319, 7.922, 9.138], [8.484, 1.695, 10.024], [3.358, 4.91, 9.144], [3.172, 4.633, 11.663], [6.728, 2.445, 12.87], [9.139, 6.172, 9.433], [5.321, 2.56, 11.924], [7.012, 6.582, 7.67], [10.352, 6.522, 10.537], [3.934, 6.487, 6.291], [3.049, 8.884, 9.458], [9.583, 1.3, 7.618], [5.411, 6.386, 5.597], [4.66, 1.943, 6.571], [0.157, 7.94, 5.35], [6.974, 6.236, 6.069], [1.582, 8.998, 12.269], [0.834, 2.115, 10.101], [0.954, 2.292, 14.544], [1.915, 0.639, 7.807], [9.534, 1.0, 6.015], [1.792, 3.168, 7.936], [2.84, 7.321, 5.432], [8.152, 7.243, 8.63], [7.395, 0.229, 8.234], [2.162, 9.77, 5.546], [4.149, 7.168, 7.733], [7.429, 4.682, 5.75], [3.195, 5.057, 6.516], [1.643, 8.293, 5.929], [7.794, 1.337, 12.471], [4.295, 6.911, 10.395], [9.048, 9.944, 5.748], [7.467, 2.858, 7.664], [7.506, 7.289, 12.522], [3.307, 1.944, 9.81], [8.518, 0.604, 11.266], [4.41, 3.12, 7.661], [1.981, 0.748, 6.162], [4.408, 1.516, 10.932], [2.139, 0.57, 17.272], [5.536, 8.961, 8.871], [3.655, 0.77, 12.14], [7.337, 3.072, 6.056], [9.196, 7.953, 7.602], [1.437, 8.235, 7.526], [0.298, 9.268, 11.389], [5.606, 8.878, 17.824], [0.788, 5.809, 18.991], [2.231, 0.596, 23.222], [0.479, 6.995, 23.647], [5.78, 1.016, 17.696], [2.235, 9.843, 21.638], [9.537, 3.699, 17.878], [5.732, 9.85, 21.635], [9.23, 0.597, 23.22], [5.732, 7.323, 21.836], [9.264, 10.161, 19.415], [5.731, 0.6, 23.219], [6.078, 6.278, 18.537], [7.471, 0.742, 19.695], [5.731, 2.073, 21.829], [3.939, 2.104, 17.915], [7.482, 8.437, 22.118], [7.482, 4.554, 23.592], [5.731, 5.849, 23.223], [0.483, 3.182, 22.12], [3.983, 4.554, 23.595], [9.285, 1.095, 17.86], [7.44, 7.739, 17.985], [0.486, 2.155, 18.051], [9.073, 8.92, 17.793], [3.786, 5.904, 19.618], [4.078, 8.716, 20.039], [4.016, 3.332, 20.009], [0.482, 4.552, 23.592], [9.232, 7.318, 21.826], [0.411, 8.74, 19.955], [7.485, 6.997, 23.645], [7.382, 8.671, 19.882], [7.482, 3.187, 22.118], [2.232, 7.315, 21.832], [8.795, 6.4, 18.54], [3.98, 8.435, 22.122], [9.473, 4.859, 19.492], [7.482, 9.805, 23.593], [0.48, 9.802, 23.589], [7.477, 3.828, 19.831], [2.232, 2.066, 21.831], [0.648, 0.707, 19.506], [9.928, 7.847, 11.415], [3.979, 6.995, 23.65], [5.542, 4.703, 19.605], [9.233, 2.068, 21.831], [3.477, 9.819, 15.109], [3.859, 0.659, 19.365], [2.238, 4.595, 19.563], [3.981, 3.186, 22.12], [5.785, 5.186, 16.303], [7.253, 9.472, 15.168], [2.189, 9.825, 19.472], [2.231, 5.846, 23.224], [5.731, 4.601, 21.637], [3.981, 1.746, 23.646], [3.983, 9.804, 23.596], [4.221, 2.915, 14.119], [7.48, 1.747, 23.644], [9.229, 9.846, 21.635], [4.087, 6.208, 16.756], [5.744, 10.173, 19.483], [9.232, 4.595, 21.634], [0.481, 1.744, 23.65], [7.013, 6.791, 16.094], [4.139, 7.415, 18.279], [2.291, 3.285, 18.044], [9.231, 5.848, 23.218], [4.014, 2.065, 15.88], [0.482, 8.432, 22.118], [2.234, 4.594, 21.639], [1.28, 0.717, 14.687], [9.38, 4.282, 15.536], [3.562, 9.306, 12.837], [5.722, 4.857, 10.596], [5.473, 8.807, 11.948], [0.301, 7.521, 17.459], [10.301, 2.986, 13.635], [9.797, 6.405, 15.654], [2.367, 8.314, 18.134], [7.591, 5.328, 11.352], [0.498, 3.387, 19.99], [7.535, 2.414, 18.021], [5.583, 0.07, 15.71], [1.22, 3.53, 11.732], [4.949, 4.595, 14.62], [2.249, 2.952, 13.755], [6.003, 1.83, 14.211], [7.403, 3.851, 16.226], [5.341, 3.701, 17.849], [8.298, 7.787, 14.618]]}, "structure_after_r2SCAN": {"cell_angstrom": [10.5, 10.5, 29.0], "elements": "O O O O Si O O Si O Si O Si O O O O O Si Si O O Si Si Si O Si O O O Si O O O Si Si O O O Si O Si O O Si O Si O O Si O O O O O Si O O O O O O Si O Si Si O O O Si O O Si O O Hf O O O O O Hf O Hf Hf O O O Hf Hf O Hf Hf O O Hf Hf O O O O O O O O O Hf O O Hf Hf O O O O O O O Hf O O O Hf Hf Hf O Hf Hf O O O Hf O O O Hf O O O Hf O Hf O Hf O O Gd Gd O O Gd O O O Gd O Gd Gd Gd O O O O O Gd", "tags": "11101010110011101010101001111111010100000111000000000001100111001111000111221212221211212222211111112212122121221211212111211122221221122111212211111111111111111111", "positions_angstrom": [[7.479, 4.031, 12.896], [7.281, 7.651, 9.948], [0.335, 9.17, 15.264], [5.884, 2.443, 5.622], [1.497, 10.296, 15.3], [0.564, 1.267, 5.537], [0.136, 2.911, 15.449], [8.22, 1.629, 8.422], [1.184, 7.005, 9.766], [4.244, 5.233, 10.465], [4.979, 0.571, 7.387], [3.121, 4.092, 7.804], [7.693, 9.874, 10.969], [0.511, 9.562, 9.652], [10.246, 5.392, 11.489], [8.508, 2.124, 5.382], [9.904, 0.19, 11.777], [9.2, 8.319, 5.999], [1.543, 8.465, 9.081], [8.0, 7.351, 5.393], [5.53, 0.814, 10.002], [5.835, 0.018, 8.64], [6.893, 8.524, 11.342], [1.862, 1.843, 8.899], [3.276, 1.653, 5.753], [4.311, 7.933, 9.138], [8.434, 1.799, 10.017], [3.293, 4.892, 9.171], [3.391, 4.516, 11.654], [6.708, 2.617, 12.828], [9.14, 6.192, 9.431], [5.39, 2.69, 11.75], [7.012, 6.582, 7.67], [10.311, 6.663, 10.537], [3.934, 6.487, 6.291], [3.045, 8.909, 9.467], [9.583, 1.3, 7.618], [5.411, 6.386, 5.597], [4.66, 1.943, 6.571], [0.157, 7.94, 5.35], [6.974, 6.236, 6.069], [1.522, 9.06, 12.065], [0.747, 2.057, 10.007], [0.701, 2.4, 14.03], [1.915, 0.639, 7.807], [9.534, 1.0, 6.015], [1.792, 3.168, 7.936], [2.84, 7.321, 5.432], [8.152, 7.243, 8.63], [7.395, 0.229, 8.234], [2.162, 9.77, 5.546], [4.149, 7.168, 7.733], [7.429, 4.682, 5.75], [3.195, 5.057, 6.516], [1.643, 8.293, 5.929], [7.737, 1.451, 12.494], [4.257, 6.894, 10.381], [9.048, 9.944, 5.748], [7.467, 2.858, 7.664], [7.496, 7.468, 12.45], [3.259, 1.977, 9.856], [8.468, 0.746, 11.278], [4.41, 3.12, 7.661], [1.981, 0.748, 6.162], [4.438, 1.567, 10.912], [1.512, 0.681, 16.746], [5.517, 8.965, 8.833], [3.773, 0.89, 12.223], [7.337, 3.072, 6.056], [9.196, 7.953, 7.602], [1.437, 8.235, 7.526], [0.219, 9.408, 11.258], [5.263, 9.192, 17.215], [0.404, 6.015, 18.424], [1.848, 0.877, 22.545], [0.096, 7.276, 22.969], [5.401, 1.322, 17.184], [1.852, 10.124, 20.96], [9.212, 3.929, 17.262], [5.349, 10.131, 20.957], [8.847, 0.878, 22.543], [5.349, 7.604, 21.158], [8.857, 10.429, 18.784], [5.348, 0.881, 22.541], [5.691, 6.58, 17.884], [7.102, 1.011, 19.089], [5.348, 2.354, 21.151], [3.624, 2.458, 17.291], [7.099, 8.718, 21.441], [7.099, 4.836, 22.914], [5.348, 6.13, 22.546], [0.1, 3.463, 21.443], [3.6, 4.835, 22.917], [8.907, 1.319, 17.247], [7.076, 8.019, 17.392], [0.105, 2.353, 17.465], [8.687, 9.181, 17.127], [3.366, 6.142, 18.796], [3.689, 8.994, 19.365], [3.654, 3.623, 19.346], [0.098, 4.833, 22.914], [8.849, 7.599, 21.148], [0.033, 8.98, 19.262], [7.102, 7.278, 22.968], [7.009, 8.978, 19.266], [7.099, 3.468, 21.44], [1.848, 7.596, 21.155], [8.41, 6.7, 18.061], [3.597, 8.716, 21.445], [9.087, 5.086, 18.854], [7.099, 10.086, 22.916], [0.097, 10.083, 22.911], [7.083, 4.108, 19.169], [1.848, 2.346, 21.153], [0.221, 0.965, 18.967], [9.82, 8.014, 11.312], [3.596, 7.276, 22.973], [5.157, 5.0, 18.933], [8.85, 2.35, 21.153], [3.045, 9.802, 14.863], [3.437, 0.942, 18.685], [1.857, 4.807, 18.913], [3.598, 3.467, 21.442], [5.573, 5.621, 15.714], [7.003, 9.822, 14.721], [1.796, 10.131, 18.789], [1.848, 6.127, 22.546], [5.348, 4.882, 20.959], [3.598, 2.026, 22.969], [3.6, 10.085, 22.918], [4.027, 3.181, 13.593], [7.097, 2.028, 22.966], [8.846, 10.127, 20.958], [3.882, 6.739, 15.936], [5.357, 10.478, 18.866], [8.849, 4.876, 20.957], [0.098, 2.025, 22.972], [6.862, 7.172, 15.546], [3.768, 7.734, 17.579], [1.887, 3.505, 17.4], [8.848, 6.129, 22.54], [3.628, 2.234, 15.348], [0.099, 8.713, 21.44], [1.851, 4.875, 20.962], [1.067, 0.843, 14.106], [9.088, 4.548, 14.905], [3.479, 9.268, 12.709], [5.814, 4.908, 10.391], [5.394, 8.861, 11.721], [-0.067, 7.736, 17.051], [10.155, 2.974, 12.943], [9.62, 6.599, 15.221], [2.0, 8.616, 17.432], [7.61, 5.499, 11.317], [0.128, 3.623, 19.357], [7.178, 2.699, 17.338], [5.215, 0.229, 15.276], [1.17, 3.676, 11.427], [4.789, 4.841, 14.097], [2.028, 3.203, 13.467], [5.856, 2.172, 14.122], [7.127, 4.313, 15.744], [4.953, 4.057, 17.171], [8.503, 8.392, 14.362]]}, "run_times": ["melt and quench of 2 cells with the learned potential PET-MAD, 64 runs (164 atoms): 2,354 to 4,982 s each on 4 vCPUs (AMD EPYC, Intel Xeon).", "r²SCAN relaxation in VASP, 128 runs (164 atoms): 1,077 to 14,718 s each on 16 vCPUs (AMD EPYC, Intel Xeon).", "HSE06 single point in VASP, 4 runs (164 atoms): 1,086 to 1,858 s each on 16 vCPUs (AMD EPYC)."]}